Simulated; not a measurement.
{"molecule": "Al(tBu)", "what": "How (tert-butyl)aluminium ionises, takes up an electron and breaks into ions, in the gas", "formula": "C4H9Al", "ligands": {"tBu": "tert-butyl"}, "about": "Each species is calculated as one molecule in vacuum, in its lowest form found. Molecules are chosen to fill series, and some have never been made.", "series": ["The ions of M(tBu), in the gas", "The ions of AlX, in the gas", "The ions of AlHₙ(tBu), in the gas", "The ions of AlMeₙ(tBu), in the gas", "The ions of Al(tBu)ₙ, in the gas", "The ions of Al(tBu)Clₙ, in the gas", "Ions by the loss of tBu from M(tBu), in the gas", "Ions by the loss of X from AlX, in the gas", "Ions by the loss of tBu from AlHₙ(tBu), in the gas", "Ions by the loss of tBu from AlMeₙ(tBu), in the gas", "Ions by the loss of tBu from Al(tBu)ₙ, in the gas", "Ions by the loss of tBu from Al(tBu)Clₙ, in the gas"], "method": {"program": "PySCF 2.15.1, with density fitting. Our own code converges most of its orbitals, by direct minimisation, moves the atoms, and does some of its sums in a faster order.", "structures": "Relaxed in ωB97X-D3(BJ) and def2-TZVP (def2-SVP on C and H past 12 atoms), with core potentials beyond Kr, and with diffuse s and p functions for an anion. Differences of its forces gave the harmonic vibrations. Hirshfeld's charges and spins rest on spherical, spin-restricted Hartree–Fock atoms in their ground configurations, with fractional fillings.", "search": "A neutral's shapes, conformers and spins were searched with the learned potential OrbMol-v2, and then with DFT. Each ion was relaxed in its likely spins, first in def2-SVP, from the neutral's structure, from forms that the potential proposed and, with up to 8 atoms, from stretched and bent ones. It's the lowest form that any start reached, even if its bonds changed. Other isomers weren't searched for, and may lie lower.", "energies": "Differences of single points on those structures, with all electrons and scalar relativity (X2C), in x2c-TZVPPall with diffuse s, p and d functions (on H, x2c-TZVPall with a diffuse s). Each electronic state is the lowest found in ωB97X-D3(BJ), and the other methods start from it. Open shells are unrestricted, and so is a singlet where that was found to lower it. The main method is ωB97M-V, whose VV10 term is added after convergence, and B2GP-PLYP is a double hybrid. Each species has the spin that is lowest in ωB97M-V, unless all three other functionals put another lower. PBE0, and r²SCAN more so, tend to spread a hole or an extra electron too widely, which makes such ions too stable. An anion counts only if it holds its electron, in ωB97M-V and at its own structure, since the energy of one that doesn't depends on the basis.", "CCSD(T)": "On BHandHLYP's determinant of the same state, in x2c-QZVPPall with diffuse s to f functions (on H, x2c-TZVPPall with diffuse s and p). The empty orbitals are cut to the natural ones with fillings over about 10⁻⁴, and MP2 adds the rest. The valence is correlated, with the outer core of groups 1 to 12 and the filled d shell of groups 13 and 14. It isn't extrapolated to a complete basis.", "shared_terms": "Every method's value includes the same spin–orbit shift, from two-component X2C with Boettger's screening, in a split-valence basis, with 30% exact and 70% non-collinear Slater exchange, whose spin part is scaled where a transition metal's spin would otherwise change. In tests that scaling itself lowered a state by up to 0.14 eV (2% of an ionisation energy), and which states had it isn't recorded. The shift can also miss much of a degenerate level's lowering, which matters most in small radicals of heavy metals. Adiabatic values and thresholds are for 0 K, with the same unscaled zero-point energies. Vertical ones have none. An affinity is positive where the anion lies below the neutral.", "neutrals_whose_search_was_refined_in_PBE0-D3(BJ)_in_dft": ["tBu"]}, "checks_against_measurements": ["On 58 measured vertical ionisation energies of main-group molecules (all closed-shell, and mostly halides, hydrides and organics), ωB97M-V is off by a mean of 0.14 eV (1.3%), which passes the limit of 3% that was set beforehand, as do its trends. Its mean signed error is -0.7%, and its largest is 0.64 eV. Its differences between related molecules are 8% off, and 123 of the 123 that are clearly not zero have the right sign. The other methods' mean errors are PBE0-D3(BJ) 2.6% on 58, r²SCAN-D4 3.9% on 58, B2GP-PLYP-D3(BJ) 1.5% on 58, CCSD(T) 0.8% on 57.", "On 34 measured adiabatic ionisation energies of main-group molecules (mostly small hydrides, halides and alkyls, and none of Ga, In, Sn or Zn), ωB97M-V is off by a mean of 0.16 eV (1.6%), which passes the limit of 3% that was set beforehand, as do its trends. Its mean signed error is -1.5%, and its largest is 0.49 eV. Its differences between related molecules are 6% off, and 62 of the 63 that are clearly not zero have the right sign. The other methods' mean errors are PBE0-D3(BJ) 2.0% on 52, r²SCAN-D4 2.6% on 52, B2GP-PLYP-D3(BJ) 1.4% on 52, CCSD(T) 0.7% on 52. Cases that ωB97M-V was probably fitted to don't count for it.", "On 16 measured thresholds of dissociative ionisation (of halomethanes, three hydrides and three carbonyls), ωB97M-V is off by a mean of 0.25 eV (2.1%), which passes the limit of 3% that was set beforehand, as do its trends. It had no case like this one, so this counts as unchecked.", "Vertical affinities and the other thresholds have no check of their own."], "check_of_the_search": "120 of these molecules, of up to 25 atoms, were drawn at random and calculated again from other starts, with twice the search. Of 63 main-group ones, 59 kept their ionisation energies and adiabatic affinity within 0.05 eV (about 0.5% of an ionisation energy), and in 1 a value changed by over 0.2 eV or only one search found the ion. Of 57 with a transition metal, 54 kept their ionisation energies and adiabatic affinity within 0.05 eV (about 0.5% of an ionisation energy), and in none a value changed by over 0.2 eV or only one search found the ion.", "check_in_a_second_code": "Psi4 1.11 repeated ωB97M-V's single points for 56 small molecules drawn at random, from its own first guess and with no search for the electronic state. Of 99 adiabatic ionisation energies and affinities, 88 agree within 0.02 eV (about 0.2% of an ionisation energy, or 1% of an affinity), and 9 differ by over 0.1 eV. In 8 of those Psi4's total energies are the higher, as they would be if it stopped in a higher state. The median difference is 0.3 meV. ", "ionisation": {"vertical_ionisation_energy": {"eV": {"ωB97M-V": 7.19, "PBE0-D3(BJ)": 7.08, "r²SCAN-D4": 7.01, "B2GP-PLYP-D3(BJ)": 7.15, "CCSD(T)": 7.34}, "agreement": "They agree on its sign, and span 0.33 eV (5% of ωB97M-V's).", "of_which_eV": {"spin–orbit": 0.0}}, "adiabatic_ionisation_energy": {"eV": {"ωB97M-V": 6.91, "PBE0-D3(BJ)": 6.83, "r²SCAN-D4": 6.78, "B2GP-PLYP-D3(BJ)": 6.92, "CCSD(T)": 7.11}, "agreement": "They agree on its sign, and span 0.33 eV (5% of ωB97M-V's).", "of_which_eV": {"zero-point": -0.01, "spin–orbit": 0.0}}, "the_ion's_relaxation_from_the_neutral's_structure_in_ωB97M-V_eV": -0.27, "the_orbital_that_is_emptied_in_ωB97M-V": {"percent_on": {"C 2p": 35, "Al 3p": 27, "Al 3s": 22, "H 1s": 8, "beyond the free atoms' filled and partly filled shells": 5}, "rms_radius_Å": 2.1, "without_that_electron_it_is_a": "doublet"}}, "attachment": {"notes": ["At the neutral's structure, Al(tBu)⁻ isn't bound in these calculations, so no vertical affinity is given.", "The lowest form found of Al(tBu)⁻ doesn't hold its electron in ωB97M-V."]}, "breaking": {"a_threshold_is": "The least energy that an electron has to bring, for two parts at rest in their lowest forms. An ion can appear later than that, since no barrier or rate of breaking is calculated, and attachment happens only at the molecule's resonances, which aren't calculated either. A negative threshold means that the step gives out energy. To break a bond into neutrals or an ion pair, an electron usually has to excite the molecule first, which can take several eV more than the energy given. Only the breaks that are listed were calculated, and another, such as one within a ligand or the loss of H2 or HX, may need less.", "breaks": [{"parts": [{"species": "Al", "name": "aluminium atom", "spins": {"Al": "doublet", "Al⁺": "singlet", "Al⁻": "triplet"}, "in_ωB97M-V_eV": {"adiabatic ionisation energy": 5.66, "adiabatic electron affinity": 0.32}}, {"species": "tBu", "name": "tert-butyl radical", "spins": {"tBu": "doublet", "tBu⁺": "singlet", "tBu⁻": "singlet"}, "in_ωB97M-V_eV": {"adiabatic ionisation energy": 6.61, "adiabatic electron affinity": -0.14}}], "thresholds": [{"bond dissociation energy at 0 K": "Al(tBu) → Al + tBu", "eV": {"ωB97M-V": 2.51, "PBE0-D3(BJ)": 2.29, "r²SCAN-D4": 2.14, "B2GP-PLYP-D3(BJ)": 2.43, "CCSD(T)": 2.5}, "agreement": "They agree on its sign, and span 0.37 eV (15% of ωB97M-V's).", "of_which_eV": {"zero-point": -0.07, "spin–orbit": -0.01}}, {"dissociative ionisation": "e⁻ + Al(tBu) → Al⁺ + tBu + 2 e⁻", "eV": {"ωB97M-V": 8.17, "PBE0-D3(BJ)": 8.38, "r²SCAN-D4": 8.3, "B2GP-PLYP-D3(BJ)": 8.32, "CCSD(T)": 8.47}, "agreement": "They agree on its sign, and span 0.30 eV (4% of ωB97M-V's).", "of_which_eV": {"zero-point": -0.07, "spin–orbit": 0.0}, "dissociation_energy_of_Al(tBu)⁺_into_these_in_ωB97M-V_eV": 1.26}, {"dissociative ionisation": "e⁻ + Al(tBu) → Al + tBu⁺ + 2 e⁻", "eV": {"ωB97M-V": 9.12, "PBE0-D3(BJ)": 9.04, "r²SCAN-D4": 8.92, "B2GP-PLYP-D3(BJ)": 9.15, "CCSD(T)": 9.31}, "agreement": "They agree on its sign, and span 0.39 eV (4% of ωB97M-V's).", "of_which_eV": {"zero-point": -0.07, "spin–orbit": -0.01}, "dissociation_energy_of_Al(tBu)⁺_into_these_in_ωB97M-V_eV": 2.22}, {"dissociative attachment": "e⁻ + Al(tBu) → Al⁻ + tBu", "eV": {"ωB97M-V": 2.19, "PBE0-D3(BJ)": 1.79, "r²SCAN-D4": 1.56, "B2GP-PLYP-D3(BJ)": 2.13, "CCSD(T)": 2.07}, "agreement": "They agree on its sign, and span 0.63 eV (29% of ωB97M-V's).", "of_which_eV": {"zero-point": -0.07, "spin–orbit": 0.0}}, {"dissociative attachment": "e⁻ + Al(tBu) → Al + tBu⁻", "eV": {"ωB97M-V": 2.65, "PBE0-D3(BJ)": 2.54, "r²SCAN-D4": 2.37, "B2GP-PLYP-D3(BJ)": 2.58, "CCSD(T)": 2.52}, "agreement": "They agree on its sign, and span 0.28 eV (11% of ωB97M-V's).", "of_which_eV": {"zero-point": -0.14, "spin–orbit": -0.01}}, {"ion pair": "e⁻ + Al(tBu) → Al⁺ + tBu⁻ + e⁻", "eV": {"ωB97M-V": 8.31, "PBE0-D3(BJ)": 8.62, "r²SCAN-D4": 8.53, "B2GP-PLYP-D3(BJ)": 8.46, "CCSD(T)": 8.48}, "agreement": "They agree on its sign, and span 0.31 eV (4% of ωB97M-V's).", "of_which_eV": {"zero-point": -0.14, "spin–orbit": 0.0}}]}], "notes": ["In ωB97M-V the lowest dissociative ionisation here is e⁻ + Al(tBu) → Al⁺ + tBu + 2 e⁻, at 8.17 eV. It's the lowest in the other methods too.", "In ωB97M-V the lowest dissociative attachment here is e⁻ + Al(tBu) → Al⁻ + tBu, at 2.19 eV. It's the lowest in the other methods too."]}, "structures": [{"species": "Al(tBu)", "spin": "singlet", "spins_relaxed": ["singlet", "triplet"], "starts_relaxed": {"by the learned potential": 22, "by DFT": 2}, "in_ωB97X-D3(BJ)": {"parts": [{"part": "Al", "count": 1, "Hirshfeld_charge_e": 0.21}, {"part": "tBu", "count": 1, "distances_Å": {"Al–C": 2.007}, "Hirshfeld_charge_e": -0.21}], "zero_point_energy_eV": 3.264, "atoms_Å": "Al 0.000 0.000 0.000; C -2.269 1.709 -0.559; C -1.906 0.522 0.345; C -2.805 -0.681 0.025; C -2.053 0.915 1.821; H -2.161 1.462 -1.631; H -3.318 2.030 -0.408; H -1.632 2.590 -0.360; H -2.561 -1.558 0.651; H -3.874 -0.449 0.200; H -2.714 -0.997 -1.030; H -1.786 0.085 2.500; H -1.411 1.774 2.087; H -3.094 1.206 2.064"}}, {"species": "Al(tBu)⁺", "spin": "doublet", "⟨S²⟩_in_ωB97M-V": 0.76, "starts_relaxed": {"by the learned potential": 10, "by DFT": 2}, "in_ωB97X-D3(BJ)": {"parts": [{"part": "Al", "count": 1, "Hirshfeld_charge_e": 0.65, "Hirshfeld_spin": 0.37}, {"part": "tBu", "count": 1, "distances_Å": {"Al–C": 2.18}, "Hirshfeld_charge_e": 0.35, "Hirshfeld_spin": 0.64}], "zero_point_energy_eV": 3.253, "atoms_Å": "Al 0.000 0.000 0.000; C -2.259 1.713 -0.596; C -2.077 0.553 0.363; C -2.805 -0.726 0.002; C -2.049 0.908 1.836; H -2.128 1.421 -1.650; H -3.298 2.081 -0.495; H -1.599 2.565 -0.366; H -2.525 -1.574 0.647; H -3.888 -0.558 0.151; H -2.672 -1.010 -1.055; H -1.772 0.055 2.476; H -1.390 1.762 2.058; H -3.071 1.209 2.135"}}], "run_times": ["search over shapes, conformers and spins, with the learned potential OrbMol-v2 (14 atoms): 23 s on 4 vCPUs (AMD EPYC).", "ωB97X-D3(BJ) relaxations of a neutral species, with its vibrations, and its single points in four functionals and with spin–orbit coupling, and its ions at that structure, its Hartree–Fock orbitals and its dipole in small fields, in PySCF, 3 runs (1 to 14 atoms): 32 to 429 s each on 4 vCPUs (AMD EPYC).", "CCSD(T) in a quadruple-zeta basis, in PySCF, 6 runs (13 to 14 atoms): 47 to 747 s each on 8 vCPUs (AMD EPYC).", "search over the ions' shapes, conformers and spins, with the learned potential OrbMol-v2, 2 runs (13 to 14 atoms): 21 to 69 s each on 4 vCPUs (AMD EPYC).", "ωB97X-D3(BJ) relaxations of a cation, with its vibrations, and its single points in four functionals and with spin–orbit coupling, in PySCF, 3 runs (1 to 14 atoms): 9 to 423 s each on 4 vCPUs (AMD EPYC).", "ωB97X-D3(BJ) relaxations of an anion, in PySCF (14 atoms): 565 s on 4 vCPUs (AMD EPYC).", "CCSD(T) in a quadruple-zeta basis, in PySCF, 3 runs (1 atoms): 8 to 24 s each on 4 vCPUs (AMD EPYC).", "ωB97X-D3(BJ) relaxations of an anion, with its vibrations, and its single points in four functionals and with spin–orbit coupling, in PySCF, 2 runs (1 to 13 atoms): 21 to 297 s each on 4 vCPUs (AMD EPYC)."]}